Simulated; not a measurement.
{"formula": "Mg14NiBi", "space_group": "P-6m2", "property": "orbital make-up of the electronic states", "method": {"name": "r²SCAN, with Löwdin's projections of the states", "program": "our DFT code", "known_error": "In our tests on 61 crystals, our DFT code and VASP agreed within 0.05 eV on a centre and 1 point on a share nine times in ten, but another choice of orbitals often changes a share by 10 to 60% of itself, and typically moves a centre by 0.1 eV, or by 0.3 for an early metal's d and 0.7 for a metal's p."}, "notes": ["Our DFT code projects the states on free atoms' orbitals, made orthogonal by Löwdin's method, and our own script averages over energy, so counts and shares are approximate.", "A shell's centre is the mean energy of the middle 80% of its filled states, over all its element's atoms, and its marks are the means around their 10% and 90% points. Its count includes its share of the bonds, so a formally empty shell has one too.", "Energies are from the Fermi level, and states are counted down to −12 eV, or −17 for Bi 6s and Bi 6p. A shell may have gaps between its marks, so its centre is a mean and needn't be a level. Weight in a distant band can pull a mark far out, and the centre too.", "Densities of states are of both spins, and are converged to about 5%, except beside narrow peaks and in dips. Those at the Fermi level are averaged over about 0.1 eV, so beside a steep edge they take in its tail.", "These states are calculated without spin–orbit coupling, which would split Bi 6p."], "caution": "Some of these results are doubtful; see the notes after them.", "structure": {"cell": {"a": 6.288, "c": 10.099}, "sites": [["Mg", "2g", 0, 0, 0.2527], ["Mg", "3j", 0.8368, 0.1632, 0], ["Mg", "3k", 0.832, 0.168, 0.5], ["Mg", "6n", 0.4965, 0.5035, 0.2316], ["Ni", "1c", "1/3", "2/3", 0], ["Bi", "1d", "1/3", "2/3", 0.5]], "relaxed_in": "r²SCAN", "starting_structure": "a calculated one from the Alexandria database"}, "values": {"filled_shells": {"Ni 3d": {"electrons_per_atom": 9.1, "centre_eV": -1.29, "lower_mark_eV": -1.8, "upper_mark_eV": -0.7}, "Bi 6s": {"electrons_per_atom": 2.0, "centre_eV": -11.56, "lower_mark_eV": -11.9, "upper_mark_eV": -6.4}, "Bi 6p": {"electrons_per_atom": 4.7, "centre_eV": -3.46, "lower_mark_eV": -5.6, "upper_mark_eV": -1.1}}, "states_at_the_fermi_level_per_eV_per_atom": 0.41, "mean_states_per_eV_per_atom_in_ranges_from_the_fermi_level": {"−1.5 to 0 eV": 0.63, "−0.3 to 0 eV": 0.38, "0 to 0.3 eV": 0.35, "0 to 1.5 eV": 0.41}, "shares_at_the_fermi_level_percent": {"Ni 3d": 9, "Bi 6p": 6, "the rest": 85}, "states_at_the_fermi_level_per_eV_per_atom_of_its_element": {"Ni 3d": 0.56, "Bi 6s": 0.017, "Bi 6p": 0.42}}, "ground_state": {"method": "r²SCAN", "program": "our DFT code", "energy_above_hull_meV_per_atom": 88, "magnetic_order": "none"}, "notes_on_the_results": {"notes": ["Within 1.5 eV of the Fermi level the density of states, per eV and atom and averaged over about 0.1 eV, is highest (1.51) at −1.40 eV. It stays above half of that from −1.58 to −1.23 eV, which reaches beyond those 1.5 eV. Within 1.5 eV of the Fermi level it is lowest (0.33) at +0.40 eV.", "The rest of the states lies in shells that aren't named, such as most elements' outer s, or in no orbital, as between the atoms. At the Fermi level it is so large that the named shells are a poor description. Most metals' empty p shells aren't projected on, so their neighbours' counts and shares take in part of that weight.", "The remaining notes are on the crystal's structure and ground state.", "Learned potentials relaxed some other structures of this formula and put them higher, and DFT didn't calculate them, so one may still be lower."]}, "run_times": {"this_property": ["Our DFT code, r²SCAN single point with density of states (16 atoms, 196 k-points, 1,008-point k-mesh for the density of states): 60 s on 16 vCPUs (Intel Xeon)."]}}